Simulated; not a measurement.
{"formula": "RbCdVF6", "space_group": "Imma", "property": "band gap", "method": {"name": "HSE06, without phonons or spin–orbit coupling", "program": "dft", "known_error": "In our tests on 44 magnetic insulators of 3d metals, HSE06 missed the measured gap, mostly an edge of absorption, by 0.7 eV on average, and was usually too wide."}, "notes": ["Whether the gap is direct is judged in the zone of the magnetic cell, which is twice as large as the crystal's primitive cell and folds its bands.", "Excitations within a partly filled d shell can absorb light far below this gap.", "The remaining notes are on the crystal's structure and ground state.", "r²SCAN+U can choose the wrong magnetic order, or give one to a crystal that really has none."], "caution": "The crystal's structure or ground state is in some doubt; see the notes after the results.", "values": {"band_gap_eV": 3.63, "gap_type": "direct", "least_direct_gap_eV": 3.63, "sizes_of_the_largest_moments_within_atomic_spheres_μB": {"V": 1.52}}, "structure": {"cell": {"a": 7.39, "b": 7.436, "c": 10.167}, "sites": [["Rb", "4e", 0, 0.25, 0.6516], ["Cd", "4c", 0.25, 0.25, 0.25], ["V", "4a", 0, 0, 0], ["F", "4e", 0, 0.25, 0.3585], ["F", "4e", 0, 0.25, 1.0642], ["F", "16j", 0.1825, -0.0249, 0.1314]], "relaxed_in": "r²SCAN+U (U = 1 eV on V)", "starting_structure": "a calculated one from the Alexandria database"}, "ground_state": {"method": "r²SCAN+U", "program": "dft", "energy_above_hull_meV_per_atom": 23, "band_gap_eV": 1.89, "magnetic_order": "antiferromagnetic", "kind_of_order_is_decided_in_this_method": false}, "notes_on_the_results": {"notes": ["The remaining notes are on the crystal's structure and ground state.", "The crystal's relaxation moved far from the starting structure.", "The magnetic order is undecided, since the lowest states are too close to rank with confidence."]}, "run_times": {"this_property": ["HSE06 single point with band energies (36 atoms, 18 k-points, bands at 6 k-points, spin-polarised): 99 s on 32 vCPUs (Intel Xeon)."]}}